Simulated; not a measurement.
{"formula": "Ba3Rh4Ge16", "space_group": "I4/mmm", "property": "Bader charges", "method": {"name": "r²SCAN, with Bader's analysis of the density", "program": "our DFT code", "known_error": "In our tests on over 100 crystals, our DFT code's and VASP's mean charges of an element differed by 0.01 e in the median, and by about 0.3 e at most, in perchlorates, where our DFT code's match a calculation with all the electrons."}, "notes": ["Sites are numbered by element in the order of the structure's list, and are given only where an element's atoms differ by 0.05 e or more.", "A Bader charge is not an oxidation state: in a salt it's usually smaller, and in an alloy it also counts how the atoms share the space.", "Our own script averages the atoms' charges, and gives any maximum of the density on a bond between two like atoms of a non-metal or metalloid to those atoms.", "Electrons between the atoms, as in an electride, count as an atom's unless the density has a maximum there."], "structure": {"cell": {"a": 6.569, "c": 22.178}, "sites": [["Ba", "2a", 0, 0, 0], ["Ba", "4d", 0, 0.5, 0.25], ["Rh", "8g", 0, 0.5, 0.0887], ["Ge", "4e", 0, 0, 0.197], ["Ge", "4e", 0, 0, 0.3105], ["Ge", "8j", 0.2278, 0.5, 0], ["Ge", "16m", 0.2428, 0.2428, 0.1298]], "relaxed_in": "r²SCAN", "starting_structure": "a measured one from the Crystallography Open Database"}, "values": {"mean_charges_e": {"Ba": 1.28, "Rh": -0.77, "Ge": -0.05}, "charges_of_unlike_sites_e": {"Ba1": 1.33, "Ba2": 1.25, "Ge1": -0.49, "Ge2": -0.35, "Ge3": 0.12, "Ge4": 0.06}, "mean_basin_volumes_Å3": {"Ba": 25.6, "Rh": 19.9, "Ge": 20.1}}, "ground_state": {"method": "r²SCAN", "program": "our DFT code", "energy_above_hull_meV_per_atom": 33, "magnetic_order": "none"}, "run_times": {"this_property": ["Our DFT code, r²SCAN single point with Bader charges (23 atoms, 243 k-points): 26 s on 16 vCPUs (AMD EPYC)."]}}